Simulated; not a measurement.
{"formula": "Ba2AlSnSe5", "space_group": "Cmc2_1", "property": "electric field gradients and quadrupole couplings", "method": {"name": "r²SCAN+rVV10", "program": "dft", "known_error": "In our tests on 74 crystals, 83 quadrupole couplings of various elements lay typically 10% from the measured ones, and within 25% four times in five, though small ones can be far off."}, "notes": ["The gradients are for atoms at rest. Vzz is the tensor's principal value of largest size. A coupling is the size of eQVzz/h, for the isotope's tabulated quadrupole moment Q (Stone, IAEA, INDC(NDS)-0833, 2021). A site's number counts its element's sites in the structure's order.", "Spin–orbit coupling is left out, which can move the gradients at and beside Sn. In our tests it moved some heavy elements' by next to nothing, and Bi's in Bi₂Se₃ by over half."], "caution": "Some of these results are doubtful; see the notes after them.", "values": {"sites": {"Ba1": {"Vzz_1e21_V_per_m2": -7.62, "asymmetry": 0.24, "isotope": "137Ba", "quadrupole_coupling_size_MHz": 43.5, "highest_NQR_line_MHz": 22.0}, "Ba2": {"Vzz_1e21_V_per_m2": -4.48, "asymmetry": 0.63, "isotope": "137Ba", "quadrupole_coupling_size_MHz": 25.5, "highest_NQR_line_MHz": 13.6}, "Al": {"Vzz_1e21_V_per_m2": -1.29, "asymmetry": 0.53, "Vzz_axis": "towards a neighbouring Se", "isotope": "27Al", "quadrupole_coupling_size_MHz": 4.57, "highest_NQR_line_MHz": 1.31}, "Sn": {"Vzz_1e21_V_per_m2": -5.19, "asymmetry": 0.41}, "Se1": {"Vzz_1e21_V_per_m2": 16.5, "asymmetry": 0.08}, "Se2": {"Vzz_1e21_V_per_m2": -21.0, "asymmetry": 0.7}, "Se3": {"Vzz_1e21_V_per_m2": 4.6, "asymmetry": 0.84}, "Se4": {"Vzz_1e21_V_per_m2": 24.9, "asymmetry": 0.2}, "Se5": {"Vzz_1e21_V_per_m2": 14.2, "asymmetry": 0.2}}}, "structure": {"cell": {"a": 4.192, "b": 18.833, "c": 13.182}, "sites": [["Ba", "4a", 0, 0.1143, 0], ["Ba", "4a", 0, 0.1278, 0.3661], ["Al", "4a", 0, 0.4399, 0.2522], ["Sn", "4a", 0, 0.2116, 0.6562], ["Se", "4a", 0, 0.0423, 0.6536], ["Se", "4a", 0, 0.2879, 0.016], ["Se", "4a", 0, 0.3164, 0.3068], ["Se", "4a", 0, 0.3516, 0.6809], ["Se", "4a", 0, 0.5014, 0.407]], "relaxed_in": "r²SCAN+rVV10", "starting_structure": "a calculated one from the Alexandria database"}, "ground_state": {"method": "r²SCAN+rVV10", "program": "dft", "energy_above_hull_meV_per_atom": 56, "magnetic_order": "none"}, "notes_on_the_results": {"notes": ["By Löwdin's projections, Al's p orbital along the axis of Vzz holds 0.56 electrons, and the two across it 0.55 each on average. These counts move charge from anions to cations, so they compare only between sites with like neighbours, and to about 0.03 electron. In our tests an imbalance of under 0.2 electron followed the gradient poorly.", "At Ba1, Ba2, Sn, Se1, Se2, Se3, Se4 and Se5, a coarser mesh of k-points may change the gradient by up to a quarter, or by 0.04 × 10²¹ V/m² where it is small.", "Where the asymmetry is near 1, Vzz's sign and axis say little."]}, "run_times": {"this_property": ["r²SCAN+rVV10 single point with electric field gradients, 2 runs (18 atoms): 43 s (432 k-points) and 46 s (180 k-points) on 16 vCPUs (AMD EPYC).", "r²SCAN+rVV10 single point (18 atoms, 180 k-points): 61 s on 16 vCPUs (AMD EPYC).", "Together these used 40 vCPU-minutes."]}}